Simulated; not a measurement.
{"formula": "FeRh2Ir", "space_group": "Cm", "property": "orbital make-up of the electronic states", "method": {"name": "r²SCAN, with Löwdin's projections of the states", "program": "our DFT code", "known_error": "In our tests on 61 crystals, our DFT code and VASP agreed within 0.05 eV on a centre and 1 point on a share nine times in ten, but another choice of orbitals often changes a share by 10 to 60% of itself, and typically moves a centre by 0.1 eV, or by 0.3 for an early metal's d and 0.7 for a metal's p."}, "notes": ["Our DFT code projects the states on free atoms' orbitals, made orthogonal by Löwdin's method, and our own script averages over energy, so counts and shares are approximate.", "A shell's centre is the mean energy of the middle 80% of its filled states, over all its element's atoms, and its marks are the means around their 10% and 90% points. Its count includes its share of the bonds, so a formally empty shell has one too.", "Energies are from the Fermi level, and states are counted down to −12 eV. A shell may have gaps between its marks, so its centre is a mean and needn't be a level. Weight in a distant band can pull a mark far out, and the centre too.", "Densities of states are of both spins, and are converged to about 5%, except beside narrow peaks and in dips. Those at the Fermi level are averaged over about 0.1 eV, so beside a steep edge they take in its tail.", "The rest of the states lies in shells that aren't named, such as most elements' outer s, or in no orbital, as between the atoms. Most metals' empty p shells aren't projected on, so their neighbours' counts and shares take in part of that weight.", "These states are calculated without spin–orbit coupling, which would split Ir 5d.", "The remaining notes are on the crystal's structure and ground state.", "r²SCAN puts the magnetic metals Cr, Fe and Co too low in energy beside many of their compounds, so one that has been made can seem unstable, most of all where that element is among its competing phases.", "r²SCAN can give a metal moments that are too large, or that the real one lacks, and can choose the wrong order."], "values": {"filled_shells": {"Fe 3d": {"electrons_per_atom": 6.5, "centre_eV": -3.54, "lower_mark_eV": -5.6, "upper_mark_eV": -1.0}, "Rh 4d": {"electrons_per_atom": 8.2, "centre_eV": -3.08, "lower_mark_eV": -5.7, "upper_mark_eV": -0.8}, "Ir 5d": {"electrons_per_atom": 7.9, "centre_eV": -3.59, "lower_mark_eV": -6.0, "upper_mark_eV": -0.8}}, "states_at_the_fermi_level_per_eV_per_atom": 0.84, "mean_states_per_eV_per_atom_in_ranges_from_the_fermi_level": {"−1.5 to 0 eV": 1.12, "−0.3 to 0 eV": 0.88, "0 to 0.3 eV": 0.88, "0 to 1.5 eV": 1.07}, "shares_at_the_fermi_level_percent": {"Rh 4d": 50, "Ir 5d": 24, "Fe 3d": 18, "the rest": 8}, "states_at_the_fermi_level_per_eV_per_atom_of_its_element": {"Fe 3d": 0.61, "Rh 4d": 0.84, "Ir 5d": 0.81}}, "structure": {"cell": {"a": 8.872, "b": 2.695, "c": 4.623, "beta": 101.04}, "sites": [["Fe", "2a", 0, 0, 0], ["Rh", "2a", 0.2526, 0, 0.7588], ["Rh", "2a", 0.4974, 0, 0.4965], ["Ir", "2a", 0.7468, 0, 0.2544]], "relaxed_in": "r²SCAN", "starting_structure": "a calculated one from the Alexandria database"}, "ground_state": {"method": "r²SCAN", "program": "our DFT code", "energy_above_hull_meV_per_atom": 32, "magnetic_order": "antiferromagnetic"}, "notes_on_the_results": {"notes": ["Within 1.5 eV of the Fermi level the density of states, per eV and atom and averaged over about 0.1 eV, is highest (1.32) at −0.85 eV. Within 1.5 eV of the Fermi level it is lowest (0.83) at +0.05 eV."]}, "run_times": {"this_property": ["Our DFT code, r²SCAN single point with density of states (16 atoms, 208 k-points, 1,536-point k-mesh for the density of states, spin-polarised): 7.0 min on 16 vCPUs (Intel Xeon)."]}}